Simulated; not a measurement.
{"formula": "LiGaHfBr6", "space_group": "P-31c", "property": "band gap", "method": {"name": "HSE06, without phonons or spin–orbit coupling, but for the values that name the coupling", "program": "dft", "known_error": "In our tests on 31 oxides and halides of Zn, Cd, Ga, In, Ge, Sn or Sb, HSE06's gap was nearly always narrower than the measured one, by 0.55 eV on average."}, "notes": ["The change that spin–orbit coupling makes to the gap is from HSE06 made self-consistent with it."], "values": {"band_gap_eV": 2.79, "gap_type": "indirect", "valence_top_at": "Γ", "conduction_bottom_at": "M", "least_direct_gap_eV": 3.09, "least_direct_gap_at": "Γ", "band_gap_with_spin_orbit_eV": 2.75, "least_direct_gap_with_spin_orbit_eV": 3.03}, "structure": {"cell": {"a": 6.851, "c": 13.054}, "sites": [["Li", "2c", "1/3", "2/3", 0.25], ["Ga", "2b", 0, 0, 0], ["Hf", "2d", "2/3", "1/3", 0.25], ["Br", "12i", 0.0102, 0.3696, 0.634]], "relaxed_in": "r²SCAN+rVV10", "starting_structure": "a calculated one from the Alexandria database"}, "ground_state": {"method": "r²SCAN+rVV10", "program": "dft", "energy_above_hull_meV_per_atom": 42, "band_gap_eV": 2.22, "band_gap_with_spin_orbit_eV": 2.17, "magnetic_order": "none"}, "run_times": {"this_property": ["HSE06 single point with band energies (18 atoms, 32 k-points, bands at 2 k-points): 2.2 min on 16 vCPUs (Intel Xeon).", "HSE06 single point (18 atoms, 12 k-points): 18 s on 16 vCPUs (Intel Xeon).", "HSE06+SOC single point (18 atoms, 12 k-points): 91 s on 16 vCPUs (Intel Xeon).", "Together these used 64 vCPU-minutes."]}}